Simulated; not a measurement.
{"property": "adsorption energy", "adsorbate": "Co(CO)3(NO)", "adsorbate_name": "tricarbonyl(nitrosyl)cobalt", "adsorbate_formula": "C3CoNO4", "surface": "bare α-Al₂O₃(0001)", "series": ["Adsorption of compounds of Co on bare α-Al₂O₃(0001), changing the ligands", "Adsorption of Co(CO)3(NO) on bare oxides, changing the oxide", "Adsorption of Co(CO)3(NO) on α-Al₂O₃(0001), changing how the surface is ended"], "definition": "The energy of the slab with one adsorbate, less those of the relaxed clean slab and the free adsorbate, so that a negative one means binding. It has no zero-point, thermal or spin–orbit term.", "method": "Plane-wave PAW DFT, with a dipole correction and Gaussian smearing of 0.01 eV, extrapolated to none. r²SCAN+rVV10 relaxed the slabs at a cutoff of 570 eV with the Γ point. rev-vdW-DF2, RPBE-D3, HSE06-D3 and ωB97M-V are self-consistent single points on those structures, at 510 eV (570 for ωB97M-V). D3 is the dftd3 library's, with zero damping for RPBE and Becke–Johnson damping for HSE06. The free adsorbate is in a box, at Γ, relaxed from a conformer that the learned potential OrbMol chose. The DFT code's cutoffs are the middle of a smooth edge, and its single points have its search for lower electronic states. The slab's runs have no spin, and that with the adsorbate was tested for a magnetic state.", "slab": "The slab was cut from the bulk crystal, with 4 Al–O₃–Al layers, of which the lowest is held. Its back is bare and relaxed. Its cell has 56 Al and 84 O, and one adsorbate on one side, which is 0.73 per nm².", "search": "The learned potential PET-MAD with D3 and another learned potential proposed poses from 240 starts and 48 further moves. DFT took a few steps in 10 trials, and went on to relax 3. The search was for the whole molecule, and didn't look for its reactions, whose products may lie much lower. Starts were put in contact, so a barrier may lie between the gas and a structure here.", "known_errors": "Against 25 measured energies of small molecules on bare MgO, TiO₂ and ZnO, r²SCAN+rVV10 passed our check. It missed them by 0.12 eV on average (20% of their mean), always binding too strongly, and changes between like cases by 0.08 eV (23%). The other methods' errors in the energies were 9% in rev-vdW-DF2, 17% in RPBE-D3, 24% in HSE06-D3 and 19% in ωB97M-V. None of those adsorbates had Co, so this case counts as unchecked. In 76 adsorptions of molecules on silicon and, less often, its oxide and nitride, mostly weak ones, the mean differences from our values corrected to CCSD(T) were 8% (0.05 eV) for r²SCAN+rVV10, 10% for rev-vdW-DF2, 12% for ωB97M-V, 15% for RPBE-D3 and 17% for HSE06-D3. In 70 random cases, two searches that were at least as thorough as this one differed by over 0.05 eV in five (by up to 1.2 eV, or about 50%), and in a sixth only one of them found a minimum with the molecule whole. So a lower structure is missed in a few per cent or more. In 25 cases, 1.3 to 2 times the area moved the energy by 0.02 eV on average (1%), and 0.19 at most. In 27 cases on nine crystalline faces, a slab half as thick again moved it by 0.01 eV on average (1%) and 0.08 at most, but on rutile TiO₂(110) the thickness moved it by up to 0.3 eV (12%).", "adsorption_energy_eV": {"r²SCAN+rVV10": -1.27, "rev-vdW-DF2": -0.99, "RPBE-D3": -0.7, "HSE06-D3": -1.23, "ωB97M-V": -1.08}, "agreement": "The 5 functionals agree on the sign. They span 0.57 eV, or 45% of r²SCAN+rVV10's value.", "in_r²SCAN+rVV10": {"geometry": {"about": "A bond here is a distance within 0.4 Å of the sum of two covalent radii, or 0.3 Å with H.", "binding": "1 of its C is bonded to 1 O of the surface; 3 of its O are each bonded to 1 Al of the surface. Within the slab 1 Al–O bond opened.", "bonds_to_the_surface": {"adsorbate C (which had bonds to 1 Co and 1 O) to surface O (which had bonds to 3 Al)": {"ang": [1.33], "bond_index_ICOBI": [1.21]}, "adsorbate O (which had bonds to 1 C) to surface Al (which had bonds to 3 O)": {"ang": [1.82, 1.96], "bond_index_ICOBI": [0.44, 0.32]}, "adsorbate O (which had bonds to 1 N) to surface Al (which had bonds to 3 O)": {"ang": [1.93], "bond_index_ICOBI": [0.37]}}, "height_of_its_lowest_C_over_the_outermost_Al_and_O_ang": 1.89, "its_most_changed_bonds_free_and_adsorbed_ang": {"C–O": [[1.141, 1.285], [1.141, 1.178], [1.141, 1.137]], "Co–C": [[1.782, 1.904], [1.782, 1.701], [1.782, 1.804]], "N–O": [[1.151, 1.21]]}, "angles_free_and_adsorbed_deg": {"at its bonded C": [[179.0], [118.0]]}, "largest_move_in_the_slab_but_for_H_ang": {"O": 0.75}, "shortest_distance_to_its_periodic_images_ang": 8.17}, "parts_of_the_energy_eV": {"straining_the_slab": 3.29, "straining_the_adsorbate": 2.36, "joining_the_two_in_those_shapes": -6.92}, "rVV10's_term_within_the_whole_eV": -0.42, "bader_charges_e": {"net_on_the_adsorbate's_atoms": -0.39, "at_its_closest_bonds_before_and_after": {"adsorbate C (which had bonds to 1 Co and 1 O)": [1.01, 1.34], "surface O (which had bonds to 3 Al)": [-1.71, -1.41], "adsorbate O (which had bonds to 1 N)": [-0.41, -0.67], "adsorbate O (which had bonds to 1 C)": [-1.18, -1.34]}}, "dipole_of_the_free_adsorbate_debye": 0.54, "shift_of_the_vacuum_level_on_adsorption_eV": 0.06, "other_relaxed_structures": [{"binding": "3 of its O are each bonded to 1 Al of the surface.", "closest_bonds": ["adsorbate O (which had bonds to 1 C) to surface Al (which had bonds to 3 O), 2.15 Å", "adsorbate O (which had bonds to 1 C) to surface Al (which had bonds to 3 O), 2.15 Å"], "energy_from_the_same_zero_eV": -1.15}], "structure": {"about": "In Å, from the slab's nearest atom, with z along the outward normal.", "cell_ang": [[12.576, 0.0, 0.0], [-6.288, 10.891, 0.0], [0.0, 0.0, 28.0]], "adsorbate": ["Co -1.26 0.77 2.55", "C -0.30 0.26 4.00", "O 0.28 -0.06 4.92", "C -0.19 -0.19 1.30", "O 0.36 -1.29 1.69", "C -0.69 2.32 2.18", "O -0.30 3.30 1.64", "N -2.79 0.38 2.22", "O -3.85 0.10 1.71"], "nearest_atoms_of_the_slab": ["O 0.00 0.00 0.00", "Al 0.58 -1.81 -0.04", "Al -4.00 0.08 -0.21", "Al -0.35 3.22 -0.31", "O -0.64 4.84 -0.72", "O -2.45 -0.51 -0.69", "O 1.17 2.55 -0.75", "O -4.22 1.71 -0.69", "O -1.63 2.13 -0.68", "O -0.78 -2.58 -0.68", "O -5.26 -0.97 -0.68", "O 2.09 -2.08 -0.71", "Al -1.35 0.60 -1.53", "O 2.74 0.57 -0.71", "O 1.91 5.22 -0.66", "O -3.28 4.16 -0.67", "O -3.35 -2.93 -0.66", "Al 1.52 1.20 -2.01"]}}, "orbital_levels_from_the_vacuum_eV": {"about": "A thin slab's edges differ from a thick crystal's, and may be those of either face. An empty level within 1.2 eV of the vacuum is left out.", "r²SCAN+rVV10": {"clean_slab_over_the_whole_zone": {"highest_filled": -6.63, "lowest_empty": -1.29}, "free_adsorbate": {"highest_filled": -6.6, "lowest_empty": -3.25}, "with_the_adsorbate_on_the_mesh": {"highest_filled": -6.28, "lowest_empty": -3.6, "shares_of_those_on_the_adsorbate": [0.94, 0.96]}}, "HSE06": {"clean_slab_over_the_whole_zone": {"highest_filled": -7.37}, "free_adsorbate": {"highest_filled": -7.08, "lowest_empty": -2.65}, "with_the_adsorbate_on_the_mesh": {"highest_filled": -6.75, "lowest_empty": -2.99, "shares_of_those_on_the_adsorbate": [0.94, 0.96]}}}, "runs_below": "They are those on the slab with its adsorbate, and any that ran out of memory. The references' had like inputs, and are left out with their warnings. The first steps were stopped after six on purpose, which the DFT code can call a failure.", "run_times": ["relaxations with a learned potential, and not DFT (149 atoms): 45 s on one shared H100.", "search for poses with the learned potential PET-MAD-S 1.6.0 and D3 (149 atoms): 1,216 s on 16 vCPUs (Intel Xeon).", "r²SCAN+rVV10 first steps from several poses in the DFT code, 3 runs (149 atoms): 110 to 269 s each on 8 vCPUs (AMD EPYC).", "r²SCAN+rVV10 relaxation, 3 runs (149 atoms): 60 to 106 s each on 8 vCPUs (AMD EPYC).", "r²SCAN+rVV10 single point, 2 runs (149 atoms): 228 to 473 s each on 8 vCPUs (AMD EPYC).", "rev-vdW-DF2 and RPBE single points (149 atoms): 36 s on 8 vCPUs (AMD EPYC).", "HSE06 single point (149 atoms): 17 s on one H200.", "ωB97M-V single point (149 atoms): 29 s on one H200."]}